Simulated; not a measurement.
{"property": "capture of carriers at a defect's level", "host": "Hf₀.₅Zr₀.₅O₂ in hafnia's polar orthorhombic form, with Hf and Zr in alternate (001) planes", "formula": "HfZrO4", "space_group": "Pc", "defect": "Mg on a site of Hf next to Sr on a site of Hf", "symbol": "Mg_Hf–Sr_Hf", "level": "(-2/-3)", "series": ["Capture at the levels of Mg_Hf–Sr_Hf in Hf₀.₅Zr₀.₅O₂ in hafnia's polar orthorhombic form, with Hf and Zr in alternate (001) planes", "Capture at the (-2/-3) level of Mg_Hf in Hf₀.₅Zr₀.₅O₂ in hafnia's polar orthorhombic form, with Hf and Zr in alternate (001) planes, alone and with a neighbouring defect", "Capture at the (-2/-3) level of Sr_Hf in Hf₀.₅Zr₀.₅O₂ in hafnia's polar orthorhombic form, with Hf and Zr in alternate (001) planes, alone and with a neighbouring defect"], "method": "Every value is calculated by DFT, and not measured, in our plane-wave PAW DFT code. Each is under its method's name: the screened hybrid HSE06; DD-r²SCAN, which is r²SCAN with a share of 1/ε∞ = 0.205 of unscreened exact exchange; the middle-range hybrid HISS; or plain r²SCAN, whose gap is too narrow. The cell has 144 sites, on r²SCAN's lattice, with one mean-value k-point and smooth cutoffs centred on 510 eV (HSE06 and HISS) and 540 eV (DD-r²SCAN and r²SCAN). Each charge's start came from a search of many sites, shapes and spins in r²SCAN and HSE06, on an earlier build. HSE06 relaxed those starts. To find two states that a downhill path joins, one charge's structure is then given the other charge and relaxed. Each method relaxed both states at those spins, and followed each along the line through the minima, with closed shells kept unpolarised. Lower electronic states were searched for at both minima's structures, and not at the other points. The points take a looser SCF tolerance than the default, which moved a test's energy by under 0.2 meV. Where the carrier leaves its orbital on the defect, the difference of the two curves is extended as a straight line. Levels have Kumagai and Oba's correction (Phys. Rev. B 89, 195205), and count from that method's own band edges. The ions beyond the cell are added, as a second vibration that a point charge displaces, to the relaxation energies, Huang–Rhys factors, light, barriers and cross-sections. Cross-sections follow Alkauskas, Yan and Van de Walle (Phys. Rev. B 90, 075202), on each method's anharmonic curves. All take HSE06's electron–phonon coupling with the bands within 26 meV of the edge, uncorrected for the cell's charge, and a point charge's Sommerfeld factor at HSE06's harmonic mean mass. That analysis is by our own code. There is no spin–orbit coupling, dispersion term, vibrational entropy or narrowing of the gap by vibrations.", "lab_check": {"result": "This kind missed most of the marks that were set before it was compared with measurements. Only its levels passed. The figures are HSE06's, mostly for Si, Ge and GaN, and no gate oxide or silicon nitride was checked.", "levels": "Passed in HSE06 and DD-r²SCAN, and missed in the other two. 55 of 57 were found, and missed by 0.13 eV on average (10% of the gap), and by up to 0.67. DD-r²SCAN's missed by 0.13, HISS's by 0.18 and r²SCAN's by 0.28. Differences within a host missed by 0.14 eV, which is 90% of their mean size, though those over 0.2 eV had the right sign in 93% of pairs. The only three in oxides (Ga₂O₃ and ZnO) were all about 0.4 eV too shallow (34 to 71% of their depth). HSE06's gaps of GaN and AlN are 8% too narrow, and the other hybrids' 5 to 16% too wide. Oxides' gaps may be further off.", "relaxation_energies": "Missed. 20 were too large by 0.17 eV on average (53% of the measured mean), as an offset and not a factor, and the other hybrids' were larger still. In GaN about 0.07 eV of that comes from how the measured ones are defined. Changes within a host were good to 28%, and those over 0.1 eV had the right sign in 96% of pairs. Ten phonon energies were 37% too low, largely as they leave out the ions beyond the cell.", "light": "Missed. All 16 energies were too low, by 0.45 eV on average (17%; DD-r²SCAN's missed by 12% and HISS's by 11%) and by up to 1.3 in ZnO, though changes over 0.2 eV within a host all had the right sign. Ten widths in GaN were within 11% on average, but their order was unreliable.", "cross_sections": "Missed badly. 30 of 44 got a value. The 16 that release under three times their relaxation energy were off by a median factor of 10, and by up to 10⁵. The other 14 were off by a median factor of about 6,000, and by up to 10¹⁰ or more, nearly all too low, as were all 7 at attractive centres.", "barriers": "Missed. The cross-sections' own had a value for only 11, which missed by 0.02 eV on average, or as much as their size. Of the 16 classical barriers on the curves, 8 were under 0.1 eV, and the rest were 0.12 to 2.3 eV. So a high barrier or a small cross-section here doesn't show that the real capture is slow."}, "known_error": "A random sample, of 69 levels of 25 defects, was repeated in HSE06 in a cell about twice as large, at one k-point. In gaps over 2 eV the levels moved by 0.3% of the gap on average, the relaxation energies by 1.5% of their mean and the barriers by 5% of theirs. In narrower gaps those were 1.3%, 7% and 27%, the last mostly in a few cases. Cross-sections typically moved under twofold, but at worst by over 10⁵ (in Ge). By the later, fuller set of those repeats, about one in nine distances between the minima, and one in seven Huang–Rhys factors, moved by 10% or more. Searching 26 crossings in all coordinates changed their barriers by about 20% of their mean, and lowered 5 by over 0.1 eV. In a small cell, VASP's HSE06 repeated 172 sums of the two relaxation energies to 0.3% of their mean in the wider gaps, and to 0.5% in the narrower. In one more it ended in another electronic state, and was 55% higher. A barrier that rests on an extended curve is rough. Searching 61 defects again, with three times the random moves, found a lower state at 7 of their 183 stable charges (4%).", "definitions": "Q is the mass-weighted distance along the straight line from the higher charge's minimum (x = 0) to the lower's (x = 1). A charge's relaxation energy is its energy at the other's structure above its own minimum. Its phonon energy is from the cell's curvature along Q about that minimum, and its Huang–Rhys factor counts the phonons in its relaxation. A barrier on the curves is the least classical energy at which the two states meet, with the carrier at its band's edge. Tunnelling or a crossing off the line can make a real activation energy far lower, and a repulsive centre's field adds to it. Marcus's is (released − λ)²/4λ, for the mean relaxation energy λ, where the two are within twofold. A capture is inverted if it releases more than the final charge's relaxation energy. Light's energies are vertical ones, between the level and that band's edge. They're given where they lie in the gap and both charges keep the carrier on the defect, and don't show that it glows. A width is at half height, for a Gaussian. It takes one vibration along the line for all those in the cell, and so is narrower than they would give wherever soft and stiff ones both take part. A cross-section is for direct capture by many phonons alone, into one final structure, and is the coefficient over √(3kT/m), with the density-of-states mass. It leaves out capture through excited or hydrogen-like states, other vibrations, Auger capture and light, so a real one can be far larger. The carrier is taken to be in its band, though many oxides trap holes by themselves. A host's atom between the sites, with an empty site beside it, has sometimes just swung aside by about 1 Å, with its bonds whole. A small v is a vacancy.", "notes_with_values_in_HSE06_unless_they_name_another_method": ["In this host HSE06 traps a hole with no defect, about 0.35 eV from its band's edge. So a defect binds one only by as much as its level is deeper than that.", "Some of these results are doubtful; see the notes after them."], "band_gap_eV": {"HSE06": 5.62, "DD-r²SCAN": 6.33, "HISS": 6.49, "r²SCAN": 4.47}, "level_above_valence_band_eV": {"HSE06": 2.27, "DD-r²SCAN": 2.43, "HISS": 2.86, "r²SCAN": 1.24}, "distance_between_the_minima_u½Å": {"HSE06": 3.44, "DD-r²SCAN": 3.5, "HISS": 3.62, "r²SCAN": 3.4}, "longest_move_of_an_atom_Å": {"HSE06": 0.45, "DD-r²SCAN": 0.45, "HISS": 0.49, "r²SCAN": 0.4}, "part_of_each_relaxation_energy_from_ions_beyond_the_cell_eV": 0.29, "states": [{"charge": -2, "net_spin_μB": 0, "structure_in_HSE06": "One O lies between the sites, with 1 O at 1.45 Å, 1 Mg at 2.03 Å, 1 Zr at 2.15 Å and 1 Sr at 2.68 Å. One Mg lies 0.48 Å from a 7-fold site of Hf, with 5 O at 1.95 to 2.35 Å. One Sr lies 0.37 Å from a 7-fold site of Hf, with 8 O at 2.33 to 2.88 Å. A 3-fold site of O is empty, 1.01 Å from the O, 2.46 Å from the Mg and 1.71 Å from the Sr.", "relaxation_energy_eV": {"HSE06": 2.63, "DD-r²SCAN": 2.7, "HISS": 3.32, "r²SCAN": 1.64}, "phonon_energy_meV": {"HSE06": 69, "DD-r²SCAN": 68, "HISS": 73, "r²SCAN": 64}, "Huang_Rhys_factor": {"HSE06": 37.0, "DD-r²SCAN": 39.0, "HISS": 45.0, "r²SCAN": 25.0}}, {"charge": -3, "net_spin_μB": 1, "structure_in_HSE06": "One Mg lies on a 7-fold site of Hf, with 7 O at 2.02 to 2.57 Å. One Sr lies on a 7-fold site of Hf, with 8 O at 2.33 to 3.04 Å. Those two atoms are 3.59 Å apart.", "relaxation_is_a_rough_one_from_an_extended_curve_in": "HSE06, DD-r²SCAN, HISS and r²SCAN", "relaxation_energy_eV": {"HSE06": 4.04, "DD-r²SCAN": 4.13, "HISS": 4.53, "r²SCAN": 3.64}, "phonon_energy_meV": {"HSE06": 42, "DD-r²SCAN": 41, "HISS": 41, "r²SCAN": 40}, "Huang_Rhys_factor": {"HSE06": 92.0, "DD-r²SCAN": 97.0, "HISS": 110.0, "r²SCAN": 88.0}}], "electron_capture": {"reaction": "Mg_Hf–Sr_Hf(-2) + e⁻ → Mg_Hf–Sr_Hf(-3)", "centre": "repulsive", "energy_released_eV": {"HSE06": 3.35, "DD-r²SCAN": 3.9, "HISS": 3.64, "r²SCAN": 3.23}, "barrier_rests_on_an_extended_curve_in": "HSE06, DD-r²SCAN, HISS and r²SCAN", "barrier_on_the_curves_eV": {"HSE06": 0.04, "DD-r²SCAN": 0.0, "HISS": 0.05, "r²SCAN": 0.01}, "Marcus's_barrier_eV": {"HSE06": 0.0, "DD-r²SCAN": 0.02, "HISS": 0.01}, "no_cross_section": "No usable electron–phonon coupling was obtained."}, "hole_capture": {"reaction": "Mg_Hf–Sr_Hf(-3) + h⁺ → Mg_Hf–Sr_Hf(-2)", "centre": "attractive", "energy_released_eV": {"HSE06": 2.27, "DD-r²SCAN": 2.43, "HISS": 2.86, "r²SCAN": 1.24}, "barrier_on_the_curves_eV": {"HSE06": 0.04, "DD-r²SCAN": 0.02, "HISS": 0.04}, "Marcus's_barrier_eV": {"HSE06": 0.09, "DD-r²SCAN": 0.07, "HISS": 0.07}, "no_cross_section": "No usable electron–phonon coupling was obtained."}, "agreement_between_methods": {"the_level_lies": {"in the gap's lower half": "HSE06, DD-r²SCAN, HISS and r²SCAN"}, "the_lower_barrier_on_the_curves_is": {"neither, within 0.05 eV or both too high": "HSE06, DD-r²SCAN and HISS", "the electron's": "r²SCAN"}, "the_electron's_capture_is": {"not inverted": "HSE06, DD-r²SCAN, HISS and r²SCAN"}, "the_hole's_capture_is": {"not inverted": "HSE06, DD-r²SCAN, HISS and r²SCAN"}, "range_of_λ_among_the_hybrids_as_percent_of_its_mean": 17}, "atoms_in_HSE06": {"orbital_that_takes_the_carrier": "By Löwdin's projections at x = 0.5 and one k-point, which can make like atoms differ, it has 46% on O1 (mostly p) and 39% on O2 (mostly p), and 2% on the half of the atoms that is furthest from the defect.", "bonds_and_near_distances_that_change_most_Å_from_-2_to_-3": ["O1–O2 1.449 → 2.097", "O1–Sr1 2.682 → 2.362", "O11–Mg1 2.560 → 2.338", "Zr2–O2 2.315 → 2.112", "Hf1–O1 2.894 → 3.074", "O5–Sr1 2.880 → 3.039"], "columns": "atom | place at x = 0, in Å from the defect's middle | move to x = 1, in Å | moments at x = 0 and 1, in μB | Bader charges likewise", "nearest_atoms": ["O1 | 0.07 -0.83 -0.51 | 0.22 0.39 0.05 | 0.00 0.58 | -0.77 -1.04", "Mg1 | -1.65 -0.75 0.58 | 0.20 -0.10 -0.07 | 0.00 0.00 | 1.76 1.77", "Sr1 | 1.12 1.49 0.32 | 0.08 0.10 0.01 | 0.00 0.04 | 1.62 1.60", "O2 | -0.10 -2.21 -0.92 | -0.02 -0.21 -0.11 | 0.00 0.33 | -0.79 -1.18", "O3 | -2.76 -1.95 1.64 | 0.01 0.03 -0.03 | 0.00 0.00 | -1.44 -1.43", "O4 | -2.17 0.87 -0.42 | -0.02 -0.05 0.01 | 0.00 0.00 | -1.44 -1.42", "O5 | -0.68 0.16 2.14 | -0.03 -0.02 0.07 | 0.00 0.00 | -1.43 -1.41", "Zr1 | 1.09 -0.98 -2.40 | -0.07 -0.01 0.08 | 0.00 0.00 | 2.69 2.71", "O6 | -0.18 2.88 1.66 | -0.01 0.01 0.02 | 0.00 0.00 | -1.37 -1.37", "O7 | -2.93 -1.97 -0.97 | -0.01 -0.02 -0.02 | 0.00 0.00 | -1.39 -1.39", "O8 | 3.15 0.62 -0.56 | 0.06 0.04 0.03 | 0.00 0.00 | -1.37 -1.37", "O9 | 1.95 0.68 2.43 | -0.02 0.03 0.03 | 0.00 0.00 | -1.35 -1.35", "O10 | -0.36 2.88 -1.04 | -0.01 0.01 0.01 | 0.00 0.00 | -1.38 -1.38", "O11 | -0.04 -2.40 1.68 | -0.03 0.04 -0.05 | 0.00 0.00 | -1.38 -1.40", "Hf1 | 1.37 -3.26 0.39 | -0.05 0.03 -0.06 | 0.00 0.00 | 2.77 2.77", "Zr2 | -1.70 -3.28 -2.21 | 0.04 0.02 0.01 | 0.00 0.02 | 2.73 2.73", "O12 | 0.43 -4.88 -0.43 | 0.03 -0.09 0.06 | 0.00 0.02 | -1.39 -1.38"]}, "curves_in_HSE06": {"columns": "x | Q in u½Å | the cell's energy in eV above its own minimum, of Mg_Hf–Sr_Hf(-2) | of Mg_Hf–Sr_Hf(-3). Brackets mark a point that the curve leaves out, as one charge's electrons are changing their state there or before it, and a dash one that wasn't obtained.", "points": ["-0.49 | -1.68 | 2.660 | –", "-0.38 | -1.32 | 1.447 | –", "-0.27 | -0.93 | 0.631 | –", "-0.18 | -0.61 | 0.244 | (3.901)", "0.00 | 0.00 | 0.000 | (3.476)", "0.25 | 0.86 | 0.314 | 1.983", "0.50 | 1.72 | 0.993 | 0.780", "0.75 | 2.58 | 1.744 | 0.173", "1.00 | 3.44 | 2.340 | 0.000", "1.22 | 4.19 | 2.713 | 0.110", "1.52 | 5.23 | (3.147) | 0.563", "1.85 | 6.35 | – | 1.385", "2.18 | 7.49 | – | 2.671"]}, "host_crystal": {"primitive_cell_Å": ["0.0000 5.0511 0.0000", "-0.0077 0.0000 5.0781", "5.2654 0.0000 -0.0080"], "supercell_matrix": [[-2, 1, -1], [1, -2, -1], [-1, -2, 1]], "nearest_image_Å": 12.5, "means_over_directions_in_r²SCAN": {"optical_permittivity": 4.88, "static_permittivity": 23.6, "mean_longitudinal_optical_phonon_meV": 83}, "masses_of_one_band_and_valley_in_HSE06": {"electron": {"density_of_states": 1.8, "harmonic_mean": 1.8}, "hole": {"density_of_states": 2.5, "harmonic_mean": 1.7}}}, "notes_on_the_results": {"notes_with_values_in_HSE06_unless_they_name_another_method": ["At the other charge's structure Mg_Hf–Sr_Hf(-2) has a lower electronic state than the one whose values are given: by 0.42 eV in HSE06 (net spin 0 μB), 0.56 eV in DD-r²SCAN (net spin 2 μB), 0.71 eV in HISS (net spin 2 μB) and 0.35 eV in r²SCAN (net spin 2 μB).", "Mg_Hf–Sr_Hf(-3) is never the lowest charge (a negative U), by at least 0.24 eV: -2 and -4 are equal at 2.02 eV from the valence band's edge."]}, "run_times": ["HSE06 relaxation and search for lower electronic states in our DFT code, 3 runs (144 atoms): 29 to 36 s each on one H100.", "HSE06 in our DFT code: both charges' relaxations, the points of both curves, and the searches for lower electronic states (144 atoms): 277 s on one H100.", "HSE06 relaxation of the perfect supercell, and band edges in the primitive cell, in our DFT code (144 atoms): 24 s on one H200.", "HSE06 electron–phonon couplings with the band edges in our DFT code (144 atoms): 58 s on one H100.", "DD-r²SCAN in our DFT code: both charges' relaxations, the points of both curves, and the searches for lower electronic states (144 atoms): 329 s on one H100.", "DD-r²SCAN relaxation of the perfect supercell, and band edges in the primitive cell, in our DFT code (144 atoms): 24 s on one H200.", "HISS in our DFT code: both charges' relaxations, the points of both curves, and the searches for lower electronic states (144 atoms): 430 s on one H100.", "HISS relaxation of the perfect supercell, and band edges in the primitive cell, in our DFT code (144 atoms): 34 s on one H200.", "r²SCAN in our DFT code: both charges' relaxations, the points of both curves, and the searches for lower electronic states (144 atoms): 966 s on 32 vCPUs (Intel Xeon 6975P-C).", "r²SCAN relaxation of the perfect supercell, and band edges in the primitive cell, in our DFT code (144 atoms): 17 s on 32 vCPUs (AMD EPYC)."]}